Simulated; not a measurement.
{"formula": "Fe2TcBr8", "space_group": "C2/m", "property": "magnetic ordering temperature, exchange couplings and magnons", "method": {"name": "r²SCAN+U+rVV10 (U = 2.5 eV on Fe) fit to collinear orders' energies, with a classical Monte Carlo", "program": "The DFT code and UppASD 6.0.2", "known_error": "On oxides and fluorides with a U it was mostly too low, and came within a quarter of the measured ordering temperature for 7 of 9 in our first test but only 1 of 11 in a second, where it gave 0.1 to 2 times the measured one, and it was far too high for a ferromagnetic iodide."}, "notes": ["The couplings are from the energies of collinear orders, with the relaxed crystal held. 17 runs were made, in cells of up to 22 atoms. The k-meshes have 18 to 30 points.", "The magnons are from linear spin-wave theory without anisotropy.", "The Curie–Weiss temperature is much rougher than an ordering temperature, and can have the wrong sign where couplings compete.", "A coupling's neighbours are the number of such pairs that an atom of its first site has, on average.", "With a U the couplings and magnons may still be too strong. Classical spins order too low, which can hide that in the temperature.", "The remaining notes are on the crystal's structure and ground state.", "r²SCAN+U+rVV10 can choose the wrong magnetic order, or give one to a crystal that really has none."], "caution": "Some of these results are doubtful; see the notes after them.", "structure": {"cell": {"a": 13.624, "b": 7.518, "c": 6.32, "beta": 89.4}, "sites": [["Fe", "4i", 0.1663, 0, 0.5832], ["Tc", "2a", 0, 0, 0], ["Br", "4i", 0.1628, 0, 0.1904], ["Br", "4i", 0.3312, 0, 0.6802], ["Br", "8j", 0.0665, 0.2405, 0.7587]], "relaxed_in": "r²SCAN+U+rVV10 (U = 2.5 eV on Fe)", "starting_structure": "a calculated one from the Alexandria database"}, "values": {"neel_temperature_K": 55, "mean_field_temperature_K": 131, "curie_weiss_temperature_K": -45, "model_keeps_the_order": true, "magnon_bandwidth_meV": 33, "fastest_magnon_speed_km_per_s": 5.3, "slowest_magnon_speed_km_per_s": 1.8, "mean_spins_with_what_they_induce_μB": {"Fe": 4.0, "Tc": 3.0}, "chief_couplings": [{"pair": "Fe–Tc", "distance_Å": 3.46, "neighbours": 1, "spins": "parallel", "J_meV": 6.5}, {"pair": "Fe–Tc", "distance_Å": 4.35, "neighbours": 1, "spins": "opposed", "J_meV": -13.3}, {"pair": "Fe–Tc", "distance_Å": 6.48, "neighbours": 2, "spins": "opposed", "J_meV": -0.7}, {"pair": "Fe–Tc", "distance_Å": 6.93, "neighbours": 2, "spins": "parallel", "J_meV": 0.28}, {"pair": "Tc–Tc", "distance_Å": 6.32, "neighbours": 2, "spins": "opposed", "J_meV": -3.5}, {"pair": "Fe–Fe", "distance_Å": 6.91, "neighbours": 1, "spins": "parallel", "J_meV": -1.5}]}, "ground_state": {"method": "r²SCAN+U+rVV10", "program": "dft", "energy_above_hull_meV_per_atom": 92, "magnetic_order": "antiferromagnetic"}, "notes_on_the_results": {"notes": ["They are fitted to E = −Σ J e·e over pairs of unit vectors, so a positive J favours parallel spins. There are 10 couplings, out to 6.9 Å, which take in those of longer bonds. Of the couplings, 4 are too small to tell from none, and taken as none. The fit misses the energies by 0.50 meV per spin, where those energies span 29 meV per spin. With only 7 of the couplings it misses by 0.78, so the others may be standing in for something else, and the results are rough.", "All of one atom's couplings add up to: Fe +20.3, Tc +50.5 meV. In such a sum each counts as positive where it favours this order. In the model, parallel spins lie 22 meV per spin above this order, with the structure held.", "In the model this order is stable against every small turn, so no spiral, canting or other order lies lower.", "With the same couplings, quantum spins that all had one S would have mean-field and Curie–Weiss temperatures (S + 1)/S times as large as these classical ones. But the model's moments differ in size, and if the real spins do too, no such factor holds.", "The remaining notes are on the crystal's structure and ground state.", "The crystal's relaxation moved far from the starting structure.", "The crystal has moments on Tc, which has no U, and in our tests on such compounds the gap in r²SCAN+U+rVV10 was typically a third of HSE06's."]}, "run_times": {"this_property": ["r²SCAN+U+rVV10 single point, 14 runs (22 atoms, 18 k-points, spin-polarised): 11 to 29 s each on 16 vCPUs (Intel Xeon), summing to 4.5 min.", "r²SCAN+U+rVV10 single point, 3 runs (11 atoms, 30 k-points, spin-polarised): 47 to 57 s each on 4 vCPUs (Intel Xeon), summing to 2.5 min.", "UppASD, classical Heisenberg Monte Carlo temperature scan with the model's ground state and spin waves (6 spins and 28 couplings per cell, supercells of some thousands of spins): 19 s on 16 vCPUs (Intel Xeon).", "Together these used 87 vCPU-minutes."]}}